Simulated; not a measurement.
{"formula": "As2Se3", "space_group": "P2_1/c", "property": "point defect", "of": {"defect": "P on Se's site", "site": ["Se", "4e", 0.1291, 0.6195, 0.5972]}, "method": {"name": "HSE06 supercell at one k-point, with the atoms relaxed from where r²SCAN+rVV10 left them after a search in PBEsol, and corrected for its size, with r²SCAN+rVV10's changes of energy in a larger supercell of 120 atoms", "program": "VASP 6.6.1, with our DFT code for the band gap and the permittivities, and pydefect 0.10.1 for the correction", "known_error": "Only two deep acceptors' levels were checked, which were 0.06 and 0.13 eV deeper than measured; those tests had no larger supercell and no relaxation in the hybrid."}, "notes": ["Only the nearest neighbours are listed, so longer bonds may be left out. An element's sites are numbered in the order in which the structure lists them.", "The remaining notes are on the crystal's structure and ground state.", "The gap in r²SCAN+rVV10 is typically 20 to 30% too narrow, by our tests."], "structure": {"cell": {"a": 4.327, "b": 10.001, "c": 12.799, "beta": 109.23}, "sites": [["As", "4e", 0.1074, 0.1756, 0.4892], ["As", "4e", 0.374, 0.1972, 0.7646], ["Se", "4e", 0.1291, 0.6195, 0.5972], ["Se", "4e", 0.3164, 0.0914, 0.3468], ["Se", "4e", 0.4409, 0.7022, 0.3782]], "relaxed_in": "r²SCAN+rVV10", "starting_structure": "a measured one from the Crystallography Open Database"}, "values": {"host_band_gap_eV": 2.07, "stable_charges": [1, -1], "further_charges_may_be_stable": true, "transition_levels": [{"charges": "+1/-1", "above_valence_band_eV": 0.99, "below_conduction_band_eV": 1.09}]}, "ground_state": {"method": "r²SCAN+rVV10", "program": "our DFT code", "energy_above_hull_meV_per_atom": 0, "magnetic_order": "none"}, "notes_on_the_results": {"notes": ["Charges from +1 to −1 were calculated, in a supercell of 60 atoms whose images lie 10.0 Å apart. There, at one mean-value k-point, away from Γ, VASP relaxed 63 defect structures with PBEsol, and then, with r²SCAN+rVV10, the best at each charge that the defect held. A relaxation stops, often at its first step in the second functional, once it is predicted to gain under 4 meV more in the first or 8 meV in the second, and that gain is counted. One that runs out of steps may have up to 50 meV left. The size correction (after Kumagai and Oba) uses a static permittivity of 7.4 to 14.9 by axis. Each of three sites of Se had its own search through the charges. The numbers here are for the site Se1, on which the defect costs least in r²SCAN+rVV10, to within 0.05 eV, at a charge of +1.", "VASP then relaxed the perfect cell and four of the defect's structures in HSE06, on the same lattice but without dispersion forces. The perfect cell's atoms moved by up to 0.04 Å, which gained 0.13 eV, and the defect's structures were given the same moves beforehand. The valence-band top is the perfect cell's highest level, moved by r²SCAN's step from its k-point to the true top. The gap of 2.07 eV is HSE06's by our DFT code on r²SCAN's structure, plus the 0.07 eV by which relaxing widened it at the cell's k-point.", "With r²SCAN+rVV10, VASP also relaxed the states that are stable or nearly so in a larger supercell, of 120 atoms whose images lie 15.7 Å apart, and corrected them likewise. That changed their energies by +0.02 eV at +1, +0.02 eV at 0 and −0.06 eV at −1. HSE06 wasn't run in that cell, and its energies at those charges are given the same changes.", "As the Fermi level rises through the gap, the defect's charge goes from +1 to −1. (+1/−1) lies 0.99 eV above the valence-band top and 1.09 eV below the conduction-band bottom. It takes more than one electron at once, but there the charge 0 lies 0.03 eV higher, so near that a negative U isn't shown.", "Counting from the valence-band top, the study from r²SCAN+rVV10's energies, in HSE06's gap of 2.00 eV on r²SCAN's structure, has (+1/−1) at 0.84 eV.", "At a charge of −1, it has 3 As at 2.29 to 2.63 Å, where Se had 2 As at 2.38 to 2.41 Å, and lies 0.4 Å off the site. At a charge of +1, it has 1 Se at 2.27 Å and 2 As at 2.33 to 2.37 Å, where Se had 2 As at 2.38 to 2.41 Å, and lies 0.4 Å off the site, and one Se atom has moved 1.1 Å towards the defect's site.", "The defect's own relaxation in HSE06 gained 0.03 eV at +1, 0.04 eV at 0 and 0.01 eV at −1.", "The following capture's numbers are only for information, and aren't settled, since one of its two states isn't counted as stable. At a charge of 0 the defect can capture an electron from the conduction-band bottom, which frees 1.11 eV. The atoms then move, by 12.5 amu^½ Å in mass-weighted distance, and give 0.53 eV to phonons, so the emission peaks at 0.58 eV. By the forces that set off that motion, the phonons' mean energy is 11 meV, and so the Huang–Rhys factor is 48. That makes the band 0.18 eV wide at half its height in the cold, and 0.39 eV at 300 K. The two states' parabolas cross 0.16 eV up, which is the classical barrier to capture without light. Any error in HSE06's gap passes into these energies. This capture is at the level (0/−1), 0.96 eV above the valence-band top and 1.11 eV below the conduction-band bottom. That isn't among the levels above, since the state at a charge of 0 misses being stable by 0.03 eV where it comes nearest. In that state, with one unpaired electron and 61% of the atoms' spin on one As, it has 1 Se at 2.29 Å and 2 As at 2.33 to 2.37 Å, where Se had 2 As at 2.38 to 2.41 Å, and lies 0.3 Å off the site, and one Se atom has moved 1.1 Å towards the defect's site.", "The levels on the other sites are only for information, and are from r²SCAN+rVV10's energies in the first supercell, counted from HSE06's valence-band top. On Se2 it costs 0.15 eV less in mid-gap, and has (+1/−1) at 0.72 eV. On Se3 it costs 0.02 eV more in mid-gap, and has (+2/+1) at 0.21 eV; (+1/0) at 0.38 eV; (0/−1) at 0.79 eV."]}, "run_times": {"this_property": ["Our DFT code, r²SCAN single point (20 atoms, 20 k-points): 11 s on 4 vCPUs (AMD EPYC).", "Our DFT code, r²SCAN single point (20 atoms, 84 k-points): 28 s on 16 vCPUs (Intel Xeon).", "Our DFT code, r²SCAN single point with band energies, 4 runs (20 atoms): from 7 s (48 k-points, bands at 4 k-points) to 19 s (20 k-points, bands at 61 k-points) on 16 vCPUs, summing to 57 s.", "Our DFT code, HSE06 single point with band energies (20 atoms, 24 k-points, bands at 6 k-points): 3.5 min on 32 vCPUs (AMD EPYC).", "Our DFT code, r²SCAN DFPT Γ-point phonons, permittivity and Born charges with their ground state (20 atoms, 45 k-points, 140-point k-mesh for the density and further k-points of its own for the field's response): 4.2 min on 16 vCPUs (AMD EPYC).", "pydefect, finite-size charge corrections, 90 runs: 2 to 6 s each on 4 vCPUs, summing to 3.6 min.", "Its runs, timed or not, include those on the perfect crystal, and the semilocal search for the defect's structures."]}}